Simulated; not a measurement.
{"formula": "VSi2", "space_group": "P6_222", "property": "electric field gradients and quadrupole couplings", "method": {"name": "r²SCAN", "program": "dft", "known_error": "In our tests on 74 crystals, none a known magnet or with a U, 83 quadrupole couplings lay typically 10% from the measured ones, but small ones can be far off, and in four salts with nearly degenerate d orbitals Fe's Mössbauer splittings were mostly 1.6 to 3 times too large."}, "notes": ["The gradients are for atoms at rest. Vzz is the tensor's principal value of largest size. A coupling is the size of eQVzz/h, for the isotope's tabulated quadrupole moment Q (Stone, IAEA, INDC(NDS)-0833, 2021).", "The gradients are those of the magnetic state, whose order, uneven filling of the orbitals or slight distortion can give a site a gradient or an asymmetry that the structure's symmetry forbids. Where it makes a site's atoms differ, the largest is given. An NQR line leaves out the hyperfine field of that order, which would split it."], "caution": "Some of these results are doubtful; see the notes after them.", "structure": {"cell": {"a": 4.53, "c": 6.325}, "sites": [["V", "3c", 0.5, 0, 0], ["Si", "6i", 0.1626, 0.3252, 0]], "relaxed_in": "r²SCAN", "starting_structure": "a calculated one from the Materials Project"}, "values": {"sites": {"V": {"Vzz_1e21_V_per_m2": -2.54, "asymmetry": 0.16, "Vzz_axis": "at right angles to c", "isotope": "51V", "quadrupole_coupling_size_MHz": 3.19, "highest_NQR_line_MHz": 0.682}, "Si": {"Vzz_1e21_V_per_m2": -1.93, "asymmetry": 0.32}}}, "ground_state": {"method": "r²SCAN", "program": "dft", "energy_above_hull_meV_per_atom": 0, "magnetic_order": "ferromagnetic", "kind_of_order_is_decided_in_this_method": false}, "notes_on_the_results": {"notes": ["By Löwdin's projections, V's d orbitals hold 4.25 electrons, and dxy + dx²−y² − (dxz + dyz)/2 − dz² is −0.15, with z along the axis of Vzz. These counts move charge from anions to cations, so they compare only between sites with like neighbours, and to about 0.03 electron. A positive imbalance makes Vzz more positive, but uneven p orbitals, which aren't counted, often outweigh it.", "At Si, a coarser mesh of k-points may change the gradient by up to a quarter, or by 0.04 × 10²¹ V/m² where it is small.", "The remaining notes are on the crystal's structure and ground state.", "The magnetic order is undecided, since the lowest states are too close to rank with confidence. DFT often gives a metal weak moments that the real one lacks, so this one's may not be real."]}, "run_times": {"this_property": ["r²SCAN single point with electric field gradients, 2 runs (9 atoms, spin-polarised): 31 s (4,212 k-points) and 37 s (1,960 k-points) on 16 vCPUs (AMD EPYC).", "r²SCAN single point (9 atoms, 968 k-points, spin-polarised): 33 s on 4 vCPUs (AMD EPYC).", "Together these used 20 vCPU-minutes."]}}